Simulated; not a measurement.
{"formula": "MgPt2Ag", "space_group": "I4/mmm", "property": "optical response and colour of a metal", "method": {"name": "r²SCAN", "program": "dft", "known_error": "In our tests on 21 metals, its reflectance near 633 nm missed the measured one by 4 percentage points in the median, but by 19 to 28 in copper, TiN and AuAl₂, and in an earlier test by 38 in VN."}, "notes": ["The spectrum is that of independent particles, without local fields or spin–orbit coupling. The free electrons' damping isn't calculated, but taken as 0.1 eV. The transitions between bands are smeared by 0.1 eV, and their lifetimes, which would smooth peaks and dips, are left out.", "A reflectance is a flat surface's at normal incidence, and the colour is that of its mirror reflection in daylight. They and ε are means over polarisations. The film is free-standing and has that mean ε, and the sunlight is AM1.5G. The sphere is far smaller than the wavelength, and a value for a range is a mean over photon energy.", "r²SCAN puts the filled d bands of Ag too high, so any transitions from them begin too low, in a true metal by some tenths of an eV.", "The lowest plasmon is taken as the first energy at which ε₁ rises through zero with an ε₂ under 2, or under 5 if that zero is sharp."], "values": {"unscreened_plasma_energy_of_free_electrons_eV": 6.77, "least_unscreened_plasma_energy_over_polarisations_eV": 5.91, "polarisation_of_plasmon_and_onset": "across c", "lowest_plasmon_eV": null, "interband_onset_eV": null, "reflectance_percent": {"450 nm": 52, "550 nm": 56, "633 nm": 63, "650 nm": 64}, "permittivity_at_633_nm": {"ε1": -8.4, "ε2": 15}, "interband_ε2": {"0.5 eV": 41, "0.75 eV": 21, "1 eV": 20, "1.25 eV": 20, "1.5 eV": 19, "2 eV": 14, "3 eV": 10, "5 eV": 5.4}, "plasmonic_quality_−ε1/ε2_at_633_nm": 0.56, "colour_CIELAB": {"L*": 80, "a*": 3, "b*": 5, "C*": 5}, "sunlight_absorbed_by_an_opaque_piece_percent": 33, "daylight_through_a_10_nm_film_percent": 31, "width_of_hyperbolic_range_eV": 0.0, "absorption_of_a_small_sphere_in_water_um2_per_um3": {"400 to 700 nm": 21, "700 to 1350 nm": 4.8}, "mean_interband_ε2_from_800_to_2500_nm": 22}, "structure": {"cell": {"a": 4.012, "c": 7.88}, "sites": [["Mg", "2a", 0, 0, 0], ["Pt", "4d", 0, 0.5, 0.25], ["Ag", "2b", 0, 0, 0.5]], "relaxed_in": "r²SCAN", "starting_structure": "a calculated one from the Alexandria database"}, "ground_state": {"method": "r²SCAN", "program": "dft", "energy_above_hull_meV_per_atom": 74, "magnetic_order": "none"}, "notes_on_the_results": {"notes": ["The free electrons' plasma energy is 6.77 eV (7.2 across c and 5.9 along c). The plasmon is given for light polarised across c, where the crystal conducts best. That polarisation's ε₁ first rises through zero at 7.70 eV, but with an ε₂ of 3.1 that is too damped to count as a plasmon. With such a loss a zero counts only if its width is under a fifth of its energy, and this one's width is 6.96 eV. That polarisation has no plasmon up to 24 eV.", "For light polarised across c, the ε₂ of the transitions between bands is already over 1 at 0.3 eV, the lowest energy that is looked at, so no onset is given.", "The absorption of a small sphere of it in water has no strong, clear peak between 0.5 and 5 eV, but rises to 89 μm² per μm³ by 5 eV. The sphere's plasmon needs ε₁ near −3.5 and a small ε₂.", "From 6.09 eV to 7.69 eV, ε₁ is negative for one polarisation and positive for another. But to count as hyperbolic it has to be larger in size than ε₂ in both, and no such range is 0.05 eV wide. Within that stretch it comes nearest at 6.56 eV, where ε is −0.39 + 3.7i across c and 0.32 + 3.7i along c."]}, "run_times": {"this_property": ["r²SCAN single point with independent-particle optics (4 atoms, 972 k-points, 486-point k-mesh for the optics, 64 bands, k·p interpolation between the k-points): 45 s on 4 vCPUs (Intel Xeon)."]}}